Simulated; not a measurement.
{"formula": "V4Mo3Ru", "space_group": "Pmmm", "property": "plasma frequency and Fermi velocity", "method": {"name": "r²SCAN", "program": "The DFT code and BoltzTraP2 26.3.1", "known_error": "In our tests on 28 metals, its plasma frequencies missed the measured ones by 13% in the median and were mostly too high, most of all in the magnets Fe and FeSn, at 1.7 and 2.6 times the measured."}, "notes": ["BoltzTraP2 interpolated the bands from 792 irreducible k-points. The sums over the Fermi surface are at 300 K, without spin–orbit coupling. The plasma frequency is Drude's, unscreened. All electrons are taken to have one mean free path λ, which isn't calculated. Correlations that make electrons heavier are left out."], "values": {"plasma_frequency_eV": 5.86, "rms_fermi_velocity_1e5_m_per_s": 6.06, "resistivity_times_mean_free_path_1e-16_ohm_m2": 9.6, "lowest_plasma_frequency_eV": 5.36, "highest_plasma_frequency_eV": 6.22, "resistivity_times_mean_free_path_along_best_axis_1e-16_ohm_m2": 8.48, "resistivity_times_mean_free_path_along_worst_axis_1e-16_ohm_m2": 11.9}, "structure": {"cell": {"a": 3.037, "b": 4.297, "c": 8.611}, "sites": [["V", "1a", 0, 0, 0], ["V", "1c", 0, 0, 0.5], ["V", "2r", 0, 0.5, 0.2525], ["Mo", "1f", 0.5, 0.5, 0], ["Mo", "2s", 0.5, 0, 0.2539], ["Ru", "1h", 0.5, 0.5, 0.5]], "relaxed_in": "r²SCAN", "starting_structure": "a calculated one from the Alexandria database"}, "ground_state": {"method": "r²SCAN", "program": "dft", "energy_above_hull_meV_per_atom": 3, "magnetic_order": "none"}, "notes_on_the_results": {"notes": ["The plasma frequency is 6.22 eV along a, 5.97 along b and 5.36 along c, with a root mean square of 5.86. On their own k-mesh, these sums have 0.50 states per eV and atom at the Fermi level.", "The resistivity times λ is 8.48 × 10⁻¹⁶ Ω m² along a, 9.01 along b and 11.9 along c, with a harmonic mean of 9.60."]}, "run_times": {"this_property": ["r²SCAN single point with band energies (8 atoms, 420 k-points, bands at 130 k-points): 21 s on 4 vCPUs (AMD EPYC).", "r²SCAN single point with band energies, 4 runs (8 atoms, 420 k-points): from 10 s (bands at 315 k-points) to 15 s (bands at 320 k-points) on 16 vCPUs (AMD EPYC), summing to 49 s.", "BoltzTraP2, band interpolation and Boltzmann transport, 3 runs (8 atoms): from 10 s (12 bands, 130 irreducible k-points) to 16 s (10 bands, 315 irreducible k-points) on 4 vCPUs, summing to 39 s.", "Together these used 17 vCPU-minutes."]}}